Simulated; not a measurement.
{"formula": "Cd4ZnTe5", "space_group": "R3m", "property": "point defect", "of": {"defect": "Te on Zn's site"}, "method": {"name": "HSE06 supercell at one k-point, with the atoms held where r²SCAN+rVV10 left them after a search in PBEsol, and corrected for its size", "program": "VASP 6.6.1, with our DFT code for the band gap and the permittivities, and pydefect 0.10.1 for the correction", "known_error": "This sort of defect wasn't checked systematically, but donors' levels deeper than 0.1 eV were 0.3 eV from measured ones on average, and anion vacancies' 0.5 eV."}, "notes": ["Charges from +4 to −2 were calculated, in a supercell of 70 atoms whose images lie 12.0 Å apart. There, at one mean-value k-point, away from Γ, VASP relaxed 29 defect structures with PBEsol, and then, with r²SCAN+rVV10, the best at each charge that the defect held. A relaxation stops, often at its first step in the second functional, once it is predicted to gain under 4 meV more in the first or 8 meV in the second, and that gain is counted. One that runs out of steps may have up to 50 meV left. The size correction (after Kumagai and Oba) uses a static permittivity of 10.5 to 10.7 by axis.", "Only the nearest neighbours are listed, so longer bonds may be left out.", "The remaining notes are on the crystal's structure and ground state.", "Without spin–orbit coupling, a narrow gap in r²SCAN+rVV10 of a compound of Sb, Te, Hg or Tl can be too wide as well as too narrow.", "With spin–orbit coupling a gap in r²SCAN+rVV10 is usually too narrow, so it needn't be nearer the real one than the gap without."], "caution": "Some of these results are doubtful; see the notes after them.", "structure": {"cell": {"a": 4.543, "c": 55.94}, "sites": [["Cd", "3a", 0, 0, 0], ["Cd", "3a", 0, 0, 0.1969], ["Cd", "3a", 0, 0, 0.4015], ["Cd", "3a", 0, 0, 0.5985], ["Zn", "3a", 0, 0, 0.7997], ["Te", "3a", 0, 0, 0.1465], ["Te", "3a", 0, 0, 0.3512], ["Te", "3a", 0, 0, 0.5482], ["Te", "3a", 0, 0, 0.7526], ["Te", "3a", 0, 0, 0.9497]], "relaxed_in": "r²SCAN+rVV10", "starting_structure": "a calculated one from the Alexandria database"}, "values": {"host_band_gap_eV": 1.57, "stable_charges": [2, 1, 0, -1, -2], "transition_levels": [{"charges": "+2/+1", "above_valence_band_eV": 0.07, "below_conduction_band_eV": 1.5}, {"charges": "+1/0", "above_valence_band_eV": 0.29, "below_conduction_band_eV": 1.29}, {"charges": "0/-1", "above_valence_band_eV": 1.41, "below_conduction_band_eV": 0.17}, {"charges": "-1/-2", "above_valence_band_eV": 1.45, "below_conduction_band_eV": 0.12}]}, "ground_state": {"method": "r²SCAN+rVV10", "program": "our DFT code", "energy_above_hull_meV_per_atom": 14, "magnetic_order": "none"}, "notes_on_the_results": {"notes": ["VASP then ran HSE06 on five of the defect's structures and on the perfect cell, with the atoms held. Those are the states that were stable in r²SCAN or might become so, and the hybrid hasn't tested any other charge. The valence-band top is the perfect cell's highest level, moved by r²SCAN's step from its k-point to the true top, and the gap of 1.6 eV is HSE06's by our DFT code. These values leave out spin–orbit coupling, which narrows the ground state's gap by 0.26 eV.", "As the Fermi level rises through the gap, the defect's charge goes from +2 to +1, then 0, then −1, then −2. (+2/+1) lies 0.07 eV above the valence-band top and 1.50 eV below the conduction-band bottom. (+1/0) lies 0.29 eV above the valence-band top and 1.29 eV below the conduction-band bottom. (0/−1) lies 1.41 eV above the valence-band top and 0.17 eV below the conduction-band bottom. (−1/−2) lies 1.45 eV above the valence-band top and 0.12 eV below the conduction-band bottom.", "Counting from the valence-band top, the study from r²SCAN+rVV10's energies, in the same gap, has (+2/+1) at 0.03 eV; (+1/0) at 0.29 eV; (0/−1) at 1.25 eV; (−1/−2) at 1.36 eV.", "At a charge of +2, it has 4 Te at 2.85 to 3.05 Å, where Zn had 4 Te at 2.64 to 2.73 Å. At a charge of +1, with one unpaired electron and 75% of the atoms' spin on two Te, it has 3 Te at 2.84 to 3.00 Å, where Zn had 4 Te at 2.64 to 2.73 Å (of which 1 Te is now 3.49 Å away), and lies 0.6 Å off the site. At a charge of 0, it has 3 Te at 2.86 to 2.97 Å, where Zn had 4 Te at 2.64 to 2.73 Å (of which 1 Te is now 3.82 Å away), and lies 1.0 Å off the site. At a charge of −1, with one unpaired electron and 61% of the atoms' spin on one Te, it has 3 Te at 2.90 to 3.24 Å, where Zn had 4 Te at 2.64 to 2.73 Å (of which 1 Te is now 3.84 Å away), and lies 1.3 Å off the site, and 2 Te atoms have moved 0.6 to 0.7 Å away from the defect's site. At a charge of −2, it has 1 Cd at 2.83 Å and 2 Te at 2.85 to 3.08 Å, where Zn had 4 Te at 2.64 to 2.73 Å (of which 2 Te are now 3.64 to 3.92 Å away), and lies 1.6 Å off the site, and one Te atom has moved 1.2 Å away from the defect's site.", "That near the valence-band top, and at so high a charge, (+2/+1) may not lie in the gap at all, given the error of the correction for the cell's size. That near the conduction-band bottom, and at so high a charge, (−1/−2) may not lie in the gap at all, given the error of the correction for the cell's size.", "The charges +1 and −1 are stable by 0.11 eV at most, which is within this method's error, so they may not all be stable."]}, "run_times": {"this_property": ["Our DFT code, r²SCAN single point, 2 runs (10 atoms): 5 s (25 k-points) and 25 s (128 k-points) on 4 vCPUs.", "Our DFT code, r²SCAN single point with band energies (10 atoms, 25 k-points, bands at 35 k-points): 5 s on 16 vCPUs (AMD EPYC).", "Our DFT code, r²SCAN single point with band energies, 2 runs (10 atoms): 9 s (64 k-points, bands at 4 k-points) and 12 s (25 k-points, bands at 7 k-points) on 4 vCPUs (Intel Xeon 6975P-C).", "Our DFT code, HSE06 single point with band energies (10 atoms, 49 k-points, bands at 1 k-point): 85 s on 16 vCPUs (AMD EPYC).", "Our DFT code, r²SCAN DFPT Γ-point phonons, permittivity and Born charges with their ground state (10 atoms, 100 k-points, 200-point k-mesh for the density and further k-points of its own for the field's response): 9 s on one H100 GPU.", "pydefect, finite-size charge corrections, 31 runs: 2 to 3 s each on 4 vCPUs, summing to 73 s.", "Its runs, timed or not, include those on the perfect crystal, and the semilocal search for the defect's structures."]}}